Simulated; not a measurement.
{"formula": "C14H18BrNO4S", "space_group": "P2_1", "property": "spin–orbit splittings at the band edges", "method": {"name": "r²SCAN with spin–orbit coupling", "program": "dft", "known_error": "In our tests on 11 semiconductors with no atom heavier than tellurium, r²SCAN's split-off energies were typically 5% under the measured ones (in Carrier and Wei, arXiv:cond-mat/0403409), while its gaps are usually too narrow, and its spin splittings have had only one test against measurement (Sakano et al., arXiv:1205.3005)."}, "notes": ["The bands, and so the gap, were made self-consistent with spin–orbit coupling, with no atom moved.", "Coordinates of k are in the reciprocal axes of the conventional cell.", "The remaining notes are on the crystal's structure and ground state.", "In a crystal of molecules, the gap in r²SCAN+rVV10 was typically 35 to 45% narrower than by G₀W₀ in our tests."], "values": {"r²SCAN_gap_without_the_coupling_eV": 4.4, "r²SCAN_gap_with_the_coupling_eV": 4.39, "valence_top_at": "near k = (0, 0, 0.17)", "conduction_bottom_at": "zone-boundary point k = (0.5, 0, 0)", "valence_spin_splitting_meV": 14, "valence_spin_splitting_coefficient_α_eV_Å": 0.1, "conduction_spin_splitting_meV": 0, "conduction_spin_splitting_coefficient_α_eV_Å": "under 0.05"}, "structure": {"cell": {"a": 6.459, "b": 14.882, "c": 7.934, "beta": 96.68}, "sites": [["C", "2a", 0.0408, 0, 0.4133], ["C", "2a", 0.0163, 0.4725, 0.8895], ["C", "2a", 0.1108, 0.0013, 0.253], ["C", "2a", 0.0672, 0.755, 0.4518], ["C", "2a", 0.1812, 0.0276, 0.5681], ["C", "2a", 0.1043, 0.7503, 0.6447], ["C", "2a", 0.1627, 0.4714, 0.5725], ["C", "2a", 0.2169, 0.4433, 0.871], ["C", "2a", 0.2651, 0.2462, 0.9646], ["C", "2a", 0.2924, 0.443, 0.7137], ["C", "2a", 0.3226, 0.7758, 0.719], ["C", "2a", 0.3307, 0.6723, 0.9777], ["C", "2a", 0.3579, 0.7676, 0.9122], ["C", "2a", 0.4715, 0.6593, 0.1403], ["H", "2a", 0.0001, 0.7974, 0.7003], ["H", "2a", 0.04, 0.9718, -0.0126], ["H", "2a", 0.0994, 0.2537, 0.5913], ["H", "2a", 0.17, 0.0998, 0.5909], ["H", "2a", 0.065, 0.6835, 0.6889], ["H", "2a", 0.1394, 0.9941, 0.6816], ["H", "2a", 0.1297, 0.8168, 0.4034], ["H", "2a", 0.1394, 0.6984, 0.3936], ["H", "2a", 0.1683, 0.6628, 0.9986], ["H", "2a", 0.2672, 0.0241, 0.2389], ["H", "2a", 0.2179, 0.4695, 0.4488], ["H", "2a", 0.3443, 0.0129, 0.555], ["H", "2a", 0.2431, 0.8115, 0.9611], ["H", "2a", 0.3602, 0.8435, 0.6795], ["H", "2a", 0.3715, 0.6228, 0.8854], ["H", "2a", 0.4493, 0.4198, 0.702], ["H", "2a", 0.4431, 0.7088, 0.2368], ["H", "2a", 0.4624, 0.5921, 0.1922], ["O", "2a", 0.0855, 0.2677, 0.9709], ["O", "2a", 0.275, 0.4224, 0.1989], ["O", "2a", 0.3138, 0.1686, 0.8951], ["O", "2a", 0.4178, 0.9537, 0.9503], ["N", "2a", 0.4331, 0.3018, 0.0185], ["S", "2a", 0.3819, 0.4112, 0.0513], ["Br", "2a", 0.4637, 0.2024, 0.3818]], "relaxed_in": "r²SCAN+rVV10", "starting_structure": "a measured one from the Crystallography Open Database"}, "ground_state": {"method": "r²SCAN+rVV10", "program": "dft", "energy_above_hull_meV_per_atom": 213, "magnetic_order": "none"}, "notes_on_the_results": {"notes": ["Without the coupling, neither edge is a threefold level that lies clear of the other bands, so no split-off energy is given.", "Spins at the valence edge: the band's two branches lie 14 meV apart. The edge lies 0.133 Å⁻¹ from Γ, where time reversal makes them meet, and 4.8 meV higher than the band there. Near Γ they part by 2αk, with a linear coefficient α of 0.10 eV Å along [3 0 2], under 0.05 along [0 1 0], and next to nothing at right angles to both. The spins keep mostly to one axis, roughly along [3 0 −2]. Their component along it makes up 95% of their squared length, with each direction of k weighted by its splitting squared. But the spin–orbit field that splits the branches keeps less to one axis than the spins do, since they follow it more fully along some axes than along others. The field's share, which is the largest α² over the sum of α² along α's three principal axes, is 89%, and counts as the overall share. Rashba's pattern makes up 42% of the spins' squared length, with the same weights.", "Spins at the conduction edge: the band's two branches lie within 1 meV of each other. Near the zone-boundary point k = (0.5, 0, 0) they have no splitting that is linear in k, or one with a coefficient under 0.05 eV Å."]}, "run_times": {"this_property": ["r²SCAN single point, 2 runs (78 atoms): 25 s (18 k-points) and 76 s (60 k-points) on 16 vCPUs (Intel Xeon).", "r²SCAN single point with band energies, 2 runs (78 atoms, 18 k-points): 75 s (bands at 46 k-points) and 94 s (bands at 47 k-points) on 16 vCPUs (Intel Xeon).", "r²SCAN+SOC single point with band energies (78 atoms, 18 k-points, with a search for the band edges over many further k-points): 7.4 min on 16 vCPUs (Intel Xeon).", "Together these used 3.2 vCPU-hours."]}}